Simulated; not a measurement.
{"formula": "Nb2SnC", "space_group": "P6_3/mmc", "property": "the elastic constants, and the bulk, shear and Young's moduli", "method": {"name": "small strains, starting from the crystal as relaxed in PBEsol", "program": "our DFT code", "run_in": "PBEsol", "as_run": ["Our DFT code strained the relaxed crystal, in PBEsol."], "in_general": "The cell is strained slightly along each independent direction, its atoms are relaxed, and the elastic constants are read from the stresses, in the ground state's own method and magnetic order. The moduli are Hill's means for a dense polycrystal at 0 K. They say how a perfect crystal gives at first, and nothing of when it yields or breaks. Our DFT code, VASP or ABINIT gives the forces and stresses, and our own scripts fit the constants to them. Outside our DFT code they also relax the atoms, and they correct VASP's stress for its cutoff."}, "notes": ["Our DFT code strained the relaxed crystal, in PBEsol."], "structure": {"cell": {"a": 3.229, "c": 13.771}, "sites": [["Nb", "4f", "1/3", "2/3", 0.5827], ["Sn", "2c", "1/3", "2/3", 0.25], ["C", "2a", 0, 0, 0]], "relaxed_in": "PBEsol", "starting_structure": "a calculated one from the Materials Project"}, "values": {"bulk_modulus_in_GPa": 178, "shear_modulus_in_GPa": 89, "Young's_modulus_in_GPa": 229}, "notes_on_the_results": {"notes": ["Elastic constants in GPa (atoms relaxed under strains of about 2%, x along a and y in the plane of a and b): C₁₁ = 280, C₁₂ = 108, C₁₃ = 137, C₃₃ = 275, C₄₄ = 108.", "A polycrystal, by Hill's mean: bulk modulus 178 GPa, shear modulus 89.2 GPa, Young's modulus 229 GPa, Poisson's ratio 0.28."]}, "run_times": {"this_calculation": ["Our DFT code, PBEsol relaxation in a fixed cell for the elastic constants, 4 runs (8 atoms, 2,205 k-points): from 6 s (3 steps) to 42 s (5 steps) on 16 vCPUs (AMD EPYC), summing to 89 s."]}}